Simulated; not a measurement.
{"formula": "RbMgBe3F9", "space_group": "P-6c2", "property": "spin–orbit splittings at the band edges", "method": {"name": "r²SCAN with spin–orbit coupling", "program": "dft", "known_error": "In our tests on 11 semiconductors with no atom heavier than tellurium, r²SCAN's split-off energies were typically 5% under the measured ones (in Carrier and Wei, arXiv:cond-mat/0403409), while its gaps are usually too narrow, and its spin splittings have had only one test against measurement (Sakano et al., arXiv:1205.3005)."}, "notes": ["The bands, and so the gap, were made self-consistent with spin–orbit coupling, with no atom moved.", "The remaining notes are on the crystal's structure and ground state.", "The gap of a halide in r²SCAN is typically 25 to 35% too narrow, by our tests."], "values": {"r²SCAN_gap_without_the_coupling_eV": 8.16, "r²SCAN_gap_with_the_coupling_eV": 8.16, "valence_top_at": "K", "conduction_bottom_at": "Γ", "valence_spin_splitting_meV": 13, "conduction_spin_splitting_meV": 0, "conduction_spin_splitting_coefficient_α_eV_Å": "under 0.05"}, "structure": {"cell": {"a": 6.64, "c": 9.597}, "sites": [["Rb", "2a", 0, 0, 0], ["Mg", "2c", "1/3", "2/3", 0], ["Be", "6k", 0.4558, 0.0534, 0.25], ["F", "6k", 0.423, 0.2742, 0.25], ["F", "12l", 0.0861, 0.4271, 0.1184]], "relaxed_in": "r²SCAN", "starting_structure": "a guess, made by putting other elements into another crystal's structure, and relaxing or resizing it with learned potentials"}, "ground_state": {"method": "r²SCAN", "program": "dft", "energy_above_hull_meV_per_atom": 0, "magnetic_order": "none"}, "notes_on_the_results": {"notes": ["Without the coupling, neither edge is a threefold level that lies clear of the other bands, so no split-off energy is given.", "Spins at the valence edge: the band's two branches lie 13 meV apart, with their spins along [0 0 1]. The edge is a valley away from the k-points at which time reversal makes them meet, so it has no linear coefficient.", "Spins at the conduction edge: the band's two branches lie within 1 meV of each other. Near Γ they have no splitting that is linear in k, or one with a coefficient under 0.05 eV Å."]}, "run_times": {"this_property": ["r²SCAN+SOC single point with band energies (28 atoms, 48 k-points, with a search for the band edges over many further k-points): 77 s on 16 vCPUs (Intel Xeon)."]}}